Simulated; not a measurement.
{"film": "amorphous In–Sn oxide (In:Sn = 5:1)", "defect": "an oxygen vacancy", "series": "Oxygen vacancies in amorphous In–Sn oxide (In:Sn = 5:1), from site to site", "method": "Plane-wave PAW DFT in our DFT code, at the one k-point (¼, ¼, ¼) and at the film's own fixed lattice. r²SCAN found the structures, with the middle of a smooth cutoff at 330 eV in the searches and then at 540 eV. HSE06, DD-PBE0 and HISS are single points at those structures, at 510 eV. DD-PBE0 has 1/ε∞ = 0.242 of exact exchange, by the film's calculated ε∞, and HISS is a double range-separated hybrid. An even number of electrons was relaxed without spin, and then tested for a lower magnetic state in r²SCAN, but in the hybrids only at saddles with a narrow gap. \"HSE06, relaxed\" is no single point, but has each structure converged again in HSE06. At each charge DFT relaxed starting structures about the site, and for a full shell that stayed there a learned potential proposed more. The lowest form at the site was taken, which needn't be the lowest in the cell. Where hops were searched, it then settled, step by step, into any lower minimum that it reaches with its electrons kept, either over less than 0.2 eV or, if that minimum is no hop away, by a way no higher than its lowest hop. Values are for the settled form unless they say otherwise. A vacancy lies at that O site of the perfect film which is left over when all O are matched to those by the least movement, so it can move while trapped electrons stay on some of the same metals. An ionised one often settles at another site, and its main level then includes that move. Annealing, which wasn't done, would let an ionised one find lower sites and the glass close up further about it, and so raise its levels. Where no other start held two electrons, some moved metals or an O by 1 to 3 Å to make room for them, and how fast such a form arises is unknown. A formation energy has the Fermi level at the conduction edge, counts O from ½O₂ and H from ½H₂ at rest, and has Kumagai and Oba's correction for a charge's images. A level (q/q′) is the Fermi level at which those charges tie. Levels are counted from the same method's conduction edge in the perfect cell, with its atoms at rest, so a negative one is in the gap and a positive one in the band. That edge is at Γ, from a 2×2×2 mesh. Electrons that spread over more than a quarter of the atoms are the band's, and give no value. Atoms' shares and charges, lengths and harmonic wavenumbers are r²SCAN's. A free energy adds the ideal gas and three modes for each atom that comes or goes, and no other change in the film's vibrations or edges. To see whether the glass itself had relaxed, each full shell's form was undone, with any missing O put back in the best of up to 25 holes. A form one hop away wasn't, and may include such a gain. It's the end of one of the lowest few hops, and others may end lower. A metal counts as bonded to O and to H within 2.65 and 2.45 Å for In and 2.6 and 2.35 Å for Sn. A bond to O is broken or made if it passes that by 0.15 Å on both sides. Coordinates are in Å from the O, the vacant site, the H or the middle of two H.", "film's_making": "The film is modelled by 6 cubic and periodic cells of 155 atoms, with no surface and no hydrogen of their own. They're fully oxidised (In at +3, Sn at +4), so no cation dopes them, and they have no carriers. A learned potential cooled each from a melt, at 30 K/ps from 1,900 to 700 K, at no pressure. Its cations began mixed at random, and cells so small can't show whether they would separate. 3 more of this film's cells were dropped for beginning to crystallise. r²SCAN relaxed the cells to zero pressure, though a cube keeps a shear stress, mostly of 1 to 2 GPa, and aged them: it put a vacancy (neutral, and +2) or a proton at each O, or a hydride beside each metal atom, relaxed, undid that and relaxed again, and kept forms that were over 0.04 eV lower with no O–O or metal–metal bond. A wider search can still find lower ones. A sputtered or ALD film isn't made so, and its structure may differ.", "known_errors": "A random sample of defects was repeated, across some tens of amorphous oxides of In or Sn with various other cations. At the same structures, 34 r²SCAN levels differed in VASP by 0.03 eV, and 70 formation energies by 0.05 (root mean squares; 2 and 4% of the gap). From each method's conduction edge, 136 levels lay on average 0.53 eV higher in r²SCAN than in the RPA with G₀W₀'s edge, and 0.38 higher in HSE06 (20 and 14% of G₀W₀'s gap). DD-PBE0's and HISS's differed from the RPA's by 2 and 4% of it (root mean squares), though their gaps are 19 and 23% wider. None of those was a one-electron level, or that of a hydroxyl's own search. The following tests are of the same methods in amorphous In–Ga–Zn oxides, and not in this film. At 34 sites r²SCAN's search was repeated with twice the effort and another seed. Of their 60 forms, 49 kept their energy within 0.05 eV. Seven came out lower, by up to 0.4 eV (about 30% of r²SCAN's gap), and four higher, by up to 0.75. Forms in five compositions were relaxed again in cells eight times as large, in r²SCAN at the lower cutoff and with no new search. Some bare vacancies then gave their electrons to the band, and fell by 0.4 to 1.5 eV (30% of r²SCAN's gap or more), so the small cell can hold forms that a film wouldn't. They were all three neutral ones whose filled level lay within 0.3 eV of the conduction edge, three of 13 from there to 0.7, and seven of nine at +1 within 0.6, but none of 13 deeper forms. With electrons kept at the defect, 39 levels moved by 0.05 eV (root mean square; 4% of that gap), and 81 formation energies by 0.06, but 20 others, in which more than five atoms move over 0.5 Å, by 0.18 (15%). Where the ionised vacancy barely stays at its site, how far it settles depends on the search. ", "lab_check": "Nothing that this method gives for defects in this film has been checked against measurements. Against six measured amorphous oxides with Sn or Mg, HSE06's gaps were on average 31% too narrow, and HISS's and DD-PBE0's 12 and 15% off (root mean squares). What follows is of the same method in oxides of In, Ga and Zn alone. We found no measured thermodynamic level or formation energy of this defect in an amorphous film, so those and their trends with composition are unchecked. In crystalline ZnO, each method makes the vacancy deep, with no stable +1 charge, as is observed. Its filled level's depth there was 32% (1.0 eV) less than its absorption peak's energy in HSE06, which misses our bar of 0.8 eV, and 9 to 11% less in DD-PBE0 and HISS. With no bar set, 53 neutral vacancies' filled levels in amorphous InGaZnO₄ were compared with the mean optical depths of states in two sorts of transistor, which were put down to vacancies only by comparison with DFT. On average HSE06's were 17 and 31% too shallow, DD-PBE0's 36 and 13% too deep, and HISS's within 15%. HSE06's gap of amorphous InGaZnO₄ is 21% under measured ones, and DD-PBE0's and HISS's are 8 to 9% over.", "cell": {"atoms": "In50 Sn10 O95", "side_Å": 12.67, "film's_density_g/cm³": 6.92}, "site": "cell 4, site 73 (In4), an O that was chosen at random, apart from its cell's others", "that_O_in_the_perfect_film": {"its_metals_(and_how_many_O_each_has)": "In at 2.14 Å (5 O), In at 2.19 Å (6 O), In at 2.21 Å (6 O), In at 2.29 Å (7 O)", "Bader_charge_e": -1.28, "electron's_potential_energy_over_the_mean_at_O_eV": 0.26, "atoms_within_3.5_Å_xyz": "O 0.00 0.00 0.00; In 1.23 -0.83 1.55; In 1.48 -0.02 -1.62; In -0.15 2.18 0.34; In -1.62 -1.40 -0.82; O -0.35 -0.58 -2.68; O 2.61 -1.02 -0.13; O 1.01 2.19 -1.52; O -0.82 -2.67 0.60; O -2.83 -0.15 0.60; O 2.13 1.96 0.91; O -0.76 1.84 2.32; O -0.31 -1.06 2.97; O -2.21 2.50 -0.25; In -2.08 0.23 2.69"}, "cell's_gap_eV": {"r²SCAN": 1.12, "HSE06": 2.09, "DD-PBE0": 2.71, "HISS": 3.06, "HSE06, relaxed": 2.17}, "calculated_static_permittivity_in_the_correction": 17.0, "charges": [{"charge": "+2", "starting_structures": "26", "film's_change": {"furthest_move": "In by 1.13 Å", "move_over_0.5_Å": "2 In and 6 O", "bonds_broken": "7 In–O", "bonds_made": "4 In–O"}, "atoms_within_3.5_Å_xyz": "O -0.61 -0.44 -1.78; O 2.08 -0.99 -0.23; In 1.41 0.06 -1.88; In 1.62 -0.83 1.77; In -0.02 2.51 0.55; In -1.86 -1.69 -0.76; O -0.76 -2.59 0.70; O 0.99 2.22 -1.37; O -2.86 -0.16 0.57; O -0.18 -0.92 2.87; O 2.11 1.93 0.99; O -0.66 1.84 2.41; O -2.07 2.55 -0.14; In -2.05 0.27 2.61", "formation_energy_eV": {"r²SCAN": 1.17, "HSE06": 1.03, "DD-PBE0": 1.6, "HISS": 1.88}, "of_which_the_images'_correction_in_r²SCAN_eV": 0.22}, {"charge": "+1", "starting_structures": "1, of which 1 gave electrons to the conduction band", "no_form": "r²SCAN found none here, and the hybrids weren't tried."}, {"charge": "0", "starting_structures": "56, of which 51 gave electrons to the conduction band and 5 went to another place or bonding", "no_form": "r²SCAN found none here, and the hybrids weren't tried."}], "level_(+2/0)_from_the_conduction_edge_eV": "None was found: in r²SCAN no starting structure held further electrons at the defect while that stayed at its site, so there it's a shallow donor.", "notes": ["At charge +2, relaxing in HSE06 led to another structure, with a move of 0.9 Å, so that has no value."], "note_on_the_runs": "A run of rough relaxations has up to four, with the time of all and the steps of the longest.", "run_times": ["rough r²SCAN relaxations of a search, in our DFT code, 32 runs (154 to 155 atoms): 88 to 1,432 s each on 4 vCPUs (AMD EPYC, Intel Xeon).", "relaxations with a learned potential, and not DFT (154 atoms): 6 s on one shared H100.", "r²SCAN relaxation and single point, in our DFT code, 3 runs (154 to 155 atoms): 172 to 382 s each on 8 vCPUs (AMD EPYC, AMD EPYC 9755, Intel Xeon).", "single points in HSE06, DD-PBE0, HISS, with the search for lower states, in our DFT code, 2 runs (154 to 155 atoms): 35 to 36 s each on one H100.", "HSE06 relaxation and single point, in our DFT code, 2 runs (154 to 155 atoms): 25 to 26 s each on one H100.", "the molecule O₂ in each method, in our DFT code (2 atoms): 290 s on 8 vCPUs (AMD EPYC).", "r²SCAN force constants by finite differences, in our DFT code (155 atoms): 198 s on 8 vCPUs (Intel Xeon).", "single points in r²SCAN, HSE06, DD-PBE0, HISS, with the search for lower states, in our DFT code (155 atoms): 104 s on one H100.", "single points in HSE06, with the search for lower states, in our DFT code (155 atoms): 36 s on one H100."]}